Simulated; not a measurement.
{"formula": "Cu13Ge3MoS16", "space_group": "P-43n", "property": "band gap", "method": {"name": "HSE06, without phonons or spin–orbit coupling", "program": "dft", "known_error": "In our tests HSE06 closed several narrow gaps, of up to 0.3 eV, and an optical one of 0.75 eV. A zero can also be false where the real crystal has a lower symmetry."}, "notes": ["The calculation keeps the crystal's symmetry, so it could miss a gap that needs orbitals or charges to order, or atoms to pair."], "values": {"band_gap_eV": 0.0}, "structure": {"cell": {"a": 10.549}, "sites": [["Cu", "6c", 0.25, 0.5, 0], ["Cu", "8e", 0.2472, 0.2472, 0.2472], ["Cu", "12f", 0.2581, 0, 0], ["Ge", "6d", 0.25, 0, 0.5], ["Mo", "2a", 0, 0, 0], ["S", "8e", 0.3759, 0.3759, 0.3759], ["S", "24i", 0.1216, 0.3737, 0.6286]], "relaxed_in": "r²SCAN", "starting_structure": "a measured one from the Crystallography Open Database"}, "ground_state": {"method": "r²SCAN", "program": "dft", "energy_above_hull_meV_per_atom": 0, "band_gap_eV": 0.0, "magnetic_order": "none"}, "notes_on_the_results": {"notes": ["The remaining notes are on the crystal's structure and ground state.", "The ground state's Fermi level lies less than 0.1 eV below a gap of about 0.7 eV, with 2 holes between them for every 66 atoms."]}, "run_times": {"this_property": ["HSE06 single point with band energies (66 atoms, 4 k-points, bands at 3 k-points): 83 s on 32 vCPUs (AMD EPYC).", "HSE06 single point (66 atoms, 4 k-points): 27 s on 32 vCPUs (AMD EPYC).", "Together these used 59 vCPU-minutes."]}}